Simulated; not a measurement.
{"step": "SiClI2* → SiClI* + I*", "face": "MnP-type RhSi(011)", "about": "Part of a network of reactions for the thermal atomic layer deposition of RhSi on itself. The slab was cut from the crystal at rev-vdW-DF2's lattice (a = 5.570, b = 3.107, c = 6.393 Å), and is 7.0 Å thick, with its lowest 50% of atoms held and Si outermost. In rev-vdW-DF2 it had the lowest surface energy of 38 endings of 9 low-index faces that aren't polar, each in its smallest cell, at chemical potentials midway between those of the film's equilibria with its two neighbouring solids. In rev-vdW-DF2's tests of this slab with Cl, CO and an adatom, a finer k-mesh than the energies' moved an energy of adsorption by up to 0.02 eV (1.2%), and more held layers by 0.05 eV (3.8%), where the percentages are of those energies' mean size. The film is taken to be this form of the crystal, though it may grow in another, or be amorphous.", "method": "Plane-wave PAW DFT in our DFT code. rev-vdW-DF2 made the structures and vibrations, from starts that learned potentials proposed, and r²SCAN+rVV10, optB88-vdW and RPBE are single points on those structures. optB88-vdW is close kin to rev-vdW-DF2, so their agreement shows little, and RPBE has no dispersion, so it binds large fragments too weakly. A star marks what is adsorbed. Each fragment is alone in its cell on a clean face, where a film that grows is crowded and rough. Energies are electronic, with no zero-point energy unless they say so. The slab is Rh48Si48, with its lowest 48 atoms held, in a cell of 1.58 nm² by 22.5 Å, with a dipole correction. Its k-mesh is 2×2 shifted for structures and 2×2 shifted for energies, which are extrapolated from a Gaussian smearing of 0.2 eV. Each energy had a search for lower electronic states. rev-vdW-DF2's also tested for a magnet, and the other methods have spin only where it found one. Wavenumbers are with the slab held still, so by the reduced mass the stretch of a bond to one of its atoms is too low, by up to about half where that atom is much the lighter. Reactants and products are each at their lowest found, and apart, from runs that aren't among those timed here. Atoms count as bonded within 1.22 times the sum of their covalent radii plus 0.1 Å, and hollows of different stacking aren't told apart.", "search": "The learned potential PET-MAD began 18 scans and 40 guesses with the bonds half made, and refined the lowest, which it also tried at 24 other places. Another learned potential climbed from 32 copies of the lowest tops. DFT tried 2 of the lowest paths, and a lower one may exist. Moves between sites and conformers are taken to be faster than the step. One calculator jumped between all these structures, which is the likely cause of any warning on its trajectory's energy.", "known_errors": ["Against 15 barriers of small molecules on Ru, Rh, Ir and NiAl, derived from measurements (three are those of functionals that match molecular beams, one of them RPBE), the mean absolute error was 0.41 eV (46% of the mean size) in rev-vdW-DF2, 0.50 (55%) in r²SCAN+rVV10, 0.35 (39%) in optB88-vdW and 0.16 (18%) in RPBE. On average rev-vdW-DF2 put the 7 from the gas 0.56 eV (77%) too low, the 5 splittings on the surface 0.29 eV (31%) too low and the 3 recombinations 0.28 eV (22%) too high. In rev-vdW-DF2, 29 differences between them of over 0.2 eV (0.87 on average) were 58% off, and 86% had the right sign. So rev-vdW-DF2 missed our pass mark (0.2 eV and 25%, with differences under 50% off and 85% right in sign). RPBE met it. Trends between faces are barely tested. No measured case had a halogen, a precursor or a large ligand, or was on Mo or a silicide.", "A random 162 steps were searched again on PET-MAD alone, about three times as hard and from another seed. In rev-vdW-DF2 its top was over 0.1 eV lower (about 14% of a typical barrier) in 24, and that much higher in 11. Only 10 of the lower ones were converged saddles that lead to the products, and those were at most 0.5 eV lower.", "As a test of the program alone, VASP made r²SCAN+rVV10 single points on the same structures for 1099 steps of smaller fragments without spin. Its barriers differed from our DFT code's by a mean 0.004 eV (0.6% of their mean size), and by at most 0.03."], "outcome": "On the lowest proposed path DFT found no saddle, and its start relaxed straight to the products. The top is no stationary point: DFT relaxed it with its reacting coordinates held where PET-MAD's path was highest, and with springs on any other bond within the adsorbate that was about to part.", "rates": {"about": "By transition-state theory, at kT/h over the highest in free energy of the top and the two sides, with no tunnelling, diffusion or count of equivalent paths. Where two fragments meet, a constant is per site, and is to be multiplied by both coverages. The adsorbate's atoms vibrate harmonically on a rigid slab, with imaginary modes and those under 50 cm⁻¹ raised to that, which understates the entropy of what is loosely bound.", "°C": [200, 300, 400], "backward": {"rev-vdW-DF2_zero_point_change_to_the_top_eV": -0.01, "rev-vdW-DF2_prefactor_over_the_top_at_300_°C_per_s": "3.3e+12", "log10_rate_constant_per_s": {"rev-vdW-DF2": [6.5, 7.6, 8.3], "r²SCAN+rVV10": [6.0, 7.2, 8.0], "optB88-vdW": [7.2, 8.1, 8.8], "RPBE": [8.3, 9.1, 9.6], "range": [2.3, 1.9, 1.6], "range_without_RPBE": [1.2, 0.9, 0.8]}}}, "in_rev-vdW-DF2": {"apart": {"SiClI*": "Si to 2 Rh; I to 1 Si", "I*": "I to 2 Rh and 1 Si"}, "along_the_path": {"top": {"eV_against_the_top_on_the_structures_mesh": 0.0, "parting_Si2–I3_Å": 2.86, "bonded": "Si to 1 Rh; I to 1 Si (×2)"}, "after": {"eV_against_the_top_on_the_structures_mesh": -0.68, "parting_Si2–I3_Å": 4.63, "bonded": "Si to 2 Rh; I to 1 Si (×2)"}}, "at_the_top": {"bonds_to_the_slab_Å": {"Si2–Rh(s)": [2.28], "I3–Si(s)": [2.71], "I4–Si(s)": [2.82]}, "own_bonds_Å": {"Cl1–Si2": 2.09, "Si2–I3": 2.86, "Si2–I4": 2.66}, "bader_charge_e": -0.1, "bader_charges_e": {"Cl1": -0.73, "Si2": 1.31, "I3": -0.36, "I4": -0.31}, "work_function_eV": {"clean": 4.84, "with_it": 4.86}, "d_band_centre_of_the_bonded_atoms_when_clean_eV": -2.07, "largest_move_of_a_slab_atom_Å": 0.2, "wavenumbers_cm-1": "38i 23 33 34 58 83 93 105 132 162 323 495", "structure_Å": "Cl1 0.00 0.00 2.87; Si2 -0.69 -1.51 1.60; I3 0.59 -3.73 2.87; I4 -3.09 -1.95 2.66; Rh(s) 0.04 -1.91 -0.53; Si(s) 0.80 -4.08 0.20; Si(s) -3.90 -1.10 0.10"}}, "notes": ["SiClI2* has no energy, as it relaxed to SiClI* + I*.", "Another path has a saddle in rev-vdW-DF2, at +0.15 eV from this top."], "run_times": ["a search for a fragment's poses with the learned potential PET-MAD (100 atoms): 477 s on 16 vCPUs (AMD EPYC).", "a search for a step's saddles with the learned potential PET-MAD (100 atoms): 971 s on 16 vCPUs (AMD EPYC).", "rev-vdW-DF2 search for a saddle and its ends in our DFT code, with the learned potential PET-MAD choosing the steps (100 atoms): 2,053 s on 16 vCPUs (Intel Xeon).", "rev-vdW-DF2 relaxation of a slab in our DFT code (96 atoms): 34 s on 16 vCPUs (AMD EPYC).", "rev-vdW-DF2 single point on a slab in our DFT code, with a search for lower electronic states, 3 runs (96 to 100 atoms): 20 to 385 s each on 16 vCPUs (AMD EPYC, Intel Xeon).", "r²SCAN+rVV10 single point on a slab in our DFT code, with a search for lower electronic states, 2 runs (96 to 100 atoms): 98 to 530 s each on 16 vCPUs (AMD EPYC, Intel Xeon).", "optB88-vdW single point on a slab in our DFT code, with a search for lower electronic states, 2 runs (96 to 100 atoms): 34 to 35 s each on 16 vCPUs (AMD EPYC).", "RPBE single point on a slab in our DFT code, with a search for lower electronic states, 2 runs (96 to 100 atoms): 19 to 34 s each on 16 vCPUs (AMD EPYC).", "searches for saddles and their ends with a learned potential, and not DFT (100 atoms): 20 s on one shared H100.", "rev-vdW-DF2 force constants of an adsorbate by finite differences in our DFT code (100 atoms): 387 s on 16 vCPUs (AMD EPYC)."]}